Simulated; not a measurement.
{"formula": "MgNiO2", "space_group": "P4/mmm", "property": "Bader charges", "method": {"name": "r²SCAN+U (U = 2.4 eV on Ni), with Bader's analysis of the density", "program": "our DFT code", "known_error": "In our tests on over 100 crystals, our DFT code's and VASP's mean charges of an element differed by 0.01 e in the median, and by about 0.3 e at most, in perchlorates, where our DFT code's match a calculation with all the electrons."}, "notes": ["Sites are numbered by element in the order of the structure's list, and are given only where an element's atoms differ by 0.05 e or more.", "A Bader charge is not an oxidation state: in a salt it's usually smaller, and in an alloy it also counts how the atoms share the space.", "Our own script averages the atoms' charges, and gives any maximum of the density on a bond between two like atoms of a non-metal or metalloid to those atoms.", "The remaining notes are on the crystal's structure and ground state.", "In our tests on oxides of divalent Mn or Ni, the gap in r²SCAN with a U was mostly too narrow, by up to 1.8 eV.", "r²SCAN+U can choose the wrong magnetic order, or give one to a crystal that really has none."], "structure": {"cell": {"a": 2.963, "c": 4.182}, "sites": [["Mg", "1a", 0, 0, 0], ["Ni", "1d", 0.5, 0.5, 0.5], ["O", "1b", 0, 0, 0.5], ["O", "1c", 0.5, 0.5, 0]], "relaxed_in": "r²SCAN+U (U = 2.4 eV on Ni)", "starting_structure": "a calculated one from the Open Quantum Materials Database"}, "values": {"mean_charges_e": {"Mg": 1.75, "Ni": 1.26, "O": -1.5}, "charges_of_unlike_sites_e": {"O1": -1.43, "O2": -1.58}, "mean_basin_volumes_Å3": {"Mg": 4.4, "Ni": 8.5, "O": 11.9}}, "ground_state": {"method": "r²SCAN+U", "program": "our DFT code", "energy_above_hull_meV_per_atom": 0, "magnetic_order": "antiferromagnetic"}, "run_times": {"this_property": ["Our DFT code, r²SCAN+U single point with Bader charges (8 atoms, 540 k-points, spin-polarised): 26 s on 4 vCPUs (Intel Xeon)."]}}